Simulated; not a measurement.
{"formula": "CaMg2Al2N4", "space_group": "Cm", "property": "electronic permittivity and Born charges", "method": {"name": "HSE06 perturbation theory, with the ions held, on the structure from r²SCAN", "program": "dft", "known_error": "In our tests of HSE06 on 19 crystals without moments, the electronic permittivity was typically 2% from the measured one, and at worst 35% too low."}, "notes": ["The indices and the reflectance, at normal incidence, hold well below the gap and above the vibrations, and the polarisability is by Clausius and Mossotti's relation. A single permittivity is a mean over directions, and the single index and the reflectance follow from the mean electronic permittivity. The principal indices are listed lowest first, and the birefringence is their spread.", "Tensors have x along a and y in the plane of a and b, and a Born tensor is that of the atom at its site's listed position, with a row for each direction of the field. An element's sites are numbered in the structure's order.", "The structure's stability wasn't tested in HSE06.", "The remaining notes are on the crystal's structure and ground state.", "The gap in r²SCAN is typically 20 to 30% too narrow, by our tests."], "caution": "The crystal's structure or ground state is in some doubt; see the notes after the results.", "values": {"electronic_permittivity": 4.59, "refractive_index": 2.14, "principal_refractive_indices": [2.121, 2.129, 2.174], "birefringence": 0.052, "reflectance_below_the_gap": 0.132, "electronic_polarisability_Å3_per_formula_unit": 14.0, "electronic_permittivity_tensor": [[4.64, 0, 0.1], [0, 4.5, 0], [0.1, 0, 4.62]], "born_charges_e": [{"site": "Ca", "mean": 2.49, "tensor": [[2.53, 0, -0.09], [0, 2.54, 0], [-0.11, 0, 2.4]]}, {"site": "Mg1", "mean": 1.78, "tensor": [[1.88, 0, 0.06], [0, 1.6, 0], [0.11, 0, 1.84]]}, {"site": "Mg2", "mean": 1.72, "tensor": [[1.89, 0, 0.18], [0, 1.68, 0], [0.21, 0, 1.59]]}, {"site": "Al1", "mean": 2.38, "tensor": [[2.36, 0, -0.06], [0, 2.54, 0], [-0.01, 0, 2.23]]}, {"site": "Al2", "mean": 2.5, "tensor": [[2.11, 0, 0.01], [0, 2.63, 0], [-0.01, 0, 2.75]]}, {"site": "N1", "mean": -2.65, "tensor": [[-2.93, 0, 0.2], [0, -2.59, 0], [0.05, 0, -2.42]]}, {"site": "N2", "mean": -2.72, "tensor": [[-2.56, 0, -0.02], [0, -3.09, 0], [-0.12, 0, -2.51]]}, {"site": "N3", "mean": -2.76, "tensor": [[-2.68, 0, -0.6], [0, -2.47, 0], [-0.57, 0, -3.13]]}, {"site": "N4", "mean": -2.73, "tensor": [[-2.6, 0, 0.33], [0, -2.84, 0], [0.45, 0, -2.76]]}]}, "structure": {"cell": {"a": 11.291, "b": 3.264, "c": 8.027, "beta": 133.36}, "sites": [["Ca", "2a", 0, 0, 0], ["Mg", "2a", 0.1978, 0, 0.8375], ["Mg", "2a", 0.6685, 0, 0.4817], ["Al", "2a", 0.412, 0, 0.6134], ["Al", "2a", 0.8458, 0, 0.2077], ["N", "2a", 0.2853, 0, 0.6865], ["N", "2a", 0.4304, 0, 0.1884], ["N", "2a", 0.6258, 0, 0.9077], ["N", "2a", 0.8577, 0, 0.4523]], "relaxed_in": "r²SCAN", "starting_structure": "a calculated one, made by putting other elements into a structure from the Materials Project or the Crystallography Open Database and relaxing it with the learned potential PET-OMat"}, "ground_state": {"method": "r²SCAN", "program": "dft", "energy_above_hull_meV_per_atom": 8, "magnetic_order": "none"}, "notes_on_the_results": {"notes": ["The remaining notes are on the crystal's structure and ground state.", "The crystal lies 8 meV per atom above another structure of this formula, one from our own calculations in space group P4/m."]}, "run_times": {"this_property": ["HSE06 single point (9 atoms, 48 k-points): 13 s on 16 vCPUs (AMD EPYC).", "HSE06 DFPT permittivity and Born charges with their ground state (9 atoms, 48 k-points, further k-points of its own for the field's response): 31 s on 16 vCPUs (AMD EPYC).", "Together these used 12 vCPU-minutes."]}}